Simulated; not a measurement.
{"series": "NiAl(110) | about 3 O atoms per nm² | another conductor", "what_changes": "that conductor, and with it the match of the lattices", "about": "These values are gathered from the members' own records, and the series may have further members that aren't given here. A pair of members is compared in the methods that have both. The methods disagree on it if two put it in opposite orders, each by more than any stated margin, and it's otherwise too close to tell if one is within that margin. Signs are counted likewise. A percentage is null where the mean size is within the margin. Agreement between methods doesn't show that they're right.", "quantities": [{"quantity": "the specific resistance at 300 K, in fΩ m²", "methods_and_checks": ["Landauer transmission at zero bias between perfect leads, by plane-wave DFT, with every method on one structure. The value is 1/G − (1/G₁ + 1/G₂)/2, where G₁ and G₂ are the ballistic conductances of the two leads alone. A join with foreign atoms is in the lowest form that was found with the conductors' faces free to rearrange, and not as a process would leave it. Leads of one conductor are aligned or twinned, so their clean join has no ordinary grain boundary and little or no resistance, whereas two conductors' has its own. Its values can differ twofold between nearly tied forms, or between repeats. This method missed its lab check. On sharp joins of 27 pairs of elemental metals, the main method differed from the resistances measured in cold, mostly sputtered multilayers by a factor of 1.8 on average, with 16 too high, and several off by over threefold. A magnet counted by a quarter of the sum of its two spins' resistances. Without the 4 pairs that mix most in those samples the mean factor was 1.6. Where two pairs' measurements differ by over 75%, it ordered them rightly 83% of the time. Through a layer of h-BN it was many orders of magnitude under the one measurement, whose transferred sheet may not have been in clean contact. We found no usable measurement for a conducting liner, a residue or a compound's join."], "members": [{"member": "NiAl(110)", "note": "It has 3.4 per nm². From the bottom up, the repeat's layers of atoms around the O are 5 Al + 5 Ni / 5 Al + 5 Ni / 4 Al + 4 Ni + 2 O / 5 Al + 5 Ni / 5 Al + 5 Ni, with 2.0, 2.0, 2.0 and 2.0 Å between their mean heights. The plane there that the fewest bonds between the leads' atoms cross has 89% as many as in the lower crystal, counting a bond as fading from 2.55 to 2.85 Å. Other forms, in r²SCAN: 0.665 (0.01 J/m² higher, and with moments of up to 0.3 μB) and 0.842 (0.07 J/m² higher)."}, {"member": "Ru(0001)", "note": "It has 2.4 per nm². 13:7 cells of Ru:NiAl, with their closest rows 0° apart and strains of up to 1.1%. From the bottom up, the repeat's layers of atoms around the O are 13 Ru / 6 Al + 6 Ni + 2 O / 7 Al + 7 Ni / 7 Al + 7 Ni, with 2.2, 2.1 and 2.0 Å between their mean heights. The plane there that the fewest bonds between the leads' atoms cross has 83% as many as in the lower crystal, counting a bond as fading from 2.72 to 3.03 Å. Other forms, in r²SCAN: 1.34 (0.00 J/m² higher) and 1.32 (0.06 J/m² higher, and with moments of up to 0.3 μB).", "r²SCAN": 1.34, "PBEsol": 1.32, "LAK": 1.36}]}, {"quantity": "the least work of separation that was found, with the foreign atoms free to take either face, in J/m²", "methods_and_checks": ["Plane-wave DFT, at 0 K, with the other methods as single points. A join with foreign atoms is in the lowest form that was found with the conductors' faces free to rearrange, and not as a process would leave it. Leads of one conductor are aligned or twinned, so their clean join has no ordinary grain boundary and little or no resistance, whereas two conductors' has its own. Its values can differ twofold between nearly tied forms, or between repeats. The work of separation is the least that was found for a cut at the join, with the foreign atoms free to take any place on either face, so a fast crack may need more. The leads' atoms only relax after each such move, though that can rebuild a face. None comes from or goes to the bulk on parting, so the faces keep any vacancies of the join. Works of adhesion missed our lab check, on 12 similar pairs, nearly all with Cu. Clean cells at 0 K differed from the measurements, most of which were made hot, by 99% of their size on average (10 too high)."], "members": [{"member": "NiAl(110)", "note": "It has 3.4 per nm². From the bottom up, the repeat's layers of atoms around the O are 5 Al + 5 Ni / 5 Al + 5 Ni / 4 Al + 4 Ni + 2 O / 5 Al + 5 Ni / 5 Al + 5 Ni, with 2.0, 2.0, 2.0 and 2.0 Å between their mean heights. The plane there that the fewest bonds between the leads' atoms cross has 89% as many as in the lower crystal, counting a bond as fading from 2.55 to 2.85 Å.", "r²SCAN": 2.88, "PBEsol": 3.02, "RPBE": 2.24}, {"member": "Ru(0001)", "note": "It has 2.4 per nm². 13:7 cells of Ru:NiAl, with their closest rows 0° apart and strains of up to 1.1%. From the bottom up, the repeat's layers of atoms around the O are 13 Ru / 6 Al + 6 Ni + 2 O / 7 Al + 7 Ni / 7 Al + 7 Ni, with 2.2, 2.1 and 2.0 Å between their mean heights. The plane there that the fewest bonds between the leads' atoms cross has 83% as many as in the lower crystal, counting a bond as fading from 2.72 to 3.03 Å. On parting, 1 Al of the leads moved by over 1 Å (up to 1.8), and the work includes whatever that rebuilding gains.", "r²SCAN": 3.02, "PBEsol": 3.11, "RPBE": 2.35}], "agreement": {"margin": 0.05, "all methods": {"on_each_member's_sign": {"agree": 2, "disagree": 0}, "on_each_pair's_order": {"agree": 1, "disagree": 0}}, "PBEsol against r²SCAN": {"on_each_member's_sign": {"agree": 2, "disagree": 0}, "on_each_pair's_order": {"agree": 1, "disagree": 0}, "mean_difference": 0.115, "mean_absolute_difference_as_percent_of_the_mean_size": 3.9, "mean_absolute_difference_in_changes_between_members_as_percent_of_their_mean_size": 35.7}, "RPBE against r²SCAN": {"on_each_member's_sign": {"agree": 2, "disagree": 0}, "on_each_pair's_order": {"agree": 1, "disagree": 0}, "mean_difference": -0.655, "mean_absolute_difference_as_percent_of_the_mean_size": 22.2, "mean_absolute_difference_in_changes_between_members_as_percent_of_their_mean_size": 21.4}}}]}